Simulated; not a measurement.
{"formula": "LaMgCu2Si2", "space_group": "P-3m1", "property": "optical response and colour of a metal", "method": {"name": "r²SCAN", "program": "dft", "known_error": "In our tests on 21 metals, its reflectance near 633 nm missed the measured one by 4 percentage points in the median, but by 19 to 28 in copper, TiN and AuAl₂, and in an earlier test by 38 in VN."}, "notes": ["The spectrum is that of independent particles, without local fields or spin–orbit coupling. The free electrons' damping isn't calculated, but taken as 0.1 eV. The transitions between bands are smeared by 0.1 eV, and their lifetimes, which would smooth peaks and dips, are left out.", "A reflectance is a flat surface's at normal incidence, and the colour is that of its mirror reflection in daylight. They and ε are means over polarisations. The film is free-standing and has that mean ε, and the sunlight is AM1.5G. The sphere is far smaller than the wavelength, and a value for a range is a mean over photon energy.", "r²SCAN puts the filled d bands of Cu too high, so any transitions from them begin too low, in a true metal by some tenths of an eV. r²SCAN misplaces the f levels of La, so the transitions from or to them are unreliable.", "The lowest plasmon is taken as the first energy at which ε₁ rises through zero with an ε₂ under 2, or under 5 if that zero is sharp. The strongest peak of energy loss can lie far higher. Over 8 eV ε₁ often grazes zero, so the plasmon can be many eV wide, and another zero could have counted. Its energy hasn't been tested against measurement."], "values": {"unscreened_plasma_energy_of_free_electrons_eV": 4.37, "polarisation_of_plasmon_and_onset": "none, as they are those of the mean ε", "lowest_plasmon_eV": 14.47, "interband_onset_eV": null, "reflectance_percent": {"450 nm": 46, "550 nm": 45, "633 nm": 45, "650 nm": 46}, "permittivity_at_633_nm": {"ε1": 3.6, "ε2": 14}, "interband_ε2": {"0.5 eV": 38, "0.75 eV": 25, "1 eV": 19, "1.25 eV": 18, "1.5 eV": 17, "2 eV": 14, "3 eV": 14, "5 eV": 9.0}, "colour_CIELAB": {"L*": 73, "a*": 1, "b*": -2, "C*": 2}, "sunlight_absorbed_by_an_opaque_piece_percent": 48, "daylight_through_a_10_nm_film_percent": 29, "width_of_hyperbolic_range_eV": 0.0, "absorption_of_a_small_sphere_in_water_um2_per_um3": {"400 to 700 nm": 14, "700 to 1350 nm": 7.5}, "mean_interband_ε2_from_800_to_2500_nm": 23}, "structure": {"cell": {"a": 4.146, "c": 7.156}, "sites": [["La", "1a", 0, 0, 0], ["Mg", "1b", 0, 0, 0.5], ["Cu", "2d", "1/3", "2/3", 0.3284], ["Si", "2d", "1/3", "2/3", 0.7162]], "relaxed_in": "r²SCAN", "starting_structure": "a calculated one from the Alexandria database"}, "ground_state": {"method": "r²SCAN", "program": "dft", "energy_above_hull_meV_per_atom": 43, "magnetic_order": "none"}, "notes_on_the_results": {"notes": ["The free electrons' plasma energy is 4.37 eV (4.4 across c and 4.3 along c). The mean ε₁ first rises through zero at 1.24 eV, but with an ε₂ of 19 that is too damped to count as a plasmon. The lowest zero that is sharp, or has little loss, is the plasmon at 14.47 eV.", "The mean ε₂ of the transitions between bands is already over 1 at 0.3 eV, the lowest energy that is looked at, so no onset is given. A clear window, in which it stays under 1 just above the plasmon, is looked for only where the plasmon lies under 5 eV.", "At 633 nm, by axis, ε is 5.4 + 15i across c and −0.16 + 13i along c. Depending on the polarisation, it reflects 44% across c and 47% along c, a contrast of 3 points.", "The absorption of a small sphere of it in water has no strong, clear peak between 0.5 and 5 eV, but rises to 60 μm² per μm³ by 5 eV. The sphere's plasmon needs ε₁ near −3.5 and a small ε₂.", "From 2.84 eV to 3.65 eV, ε₁ is negative for one polarisation and positive for another, and that is the widest of several such stretches. But to count as hyperbolic it has to be larger in size than ε₂ in both, and no such range is 0.05 eV wide. Within that stretch it comes nearest at 3.16 eV, where ε is −2.4 + 14i across c and 5.5 + 11i along c."]}, "run_times": {"this_property": ["r²SCAN single point with independent-particle optics (6 atoms, 648 k-points, 78 bands, k·p interpolation between the k-points): 59 s on 4 vCPUs (AMD EPYC)."]}}